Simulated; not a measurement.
{"formula": "K3Nb2AsSe11", "space_group": "Cc", "property": "each d shell's own U and V, and the gap and moments with them", "method": {"name": "linear response for U and V in r²SCAN, starting from the crystal as relaxed in r²SCAN+rVV10", "program": "dft", "settings": {"element": "Nb"}, "run_in": "r²SCAN+U+V", "as_run": ["The DFT code calculated U and V by linear response in r²SCAN, without spin and with no atom moved, and repeated that until they were self-consistent."], "by_quantity": ["band gap: r²SCAN with its own U and V"], "in_general": "U, the repulsion within a d shell, and V, that with the ligands' p shells, come from their occupations' response to shifted levels, self-consistently in r²SCAN, on the ground state's structure and magnetic order. A U belongs to its functional and orbitals, here the 2+ ions'. Gaps missed measured ones by 0.4 eV on average in chlorides, bromides and chalcogenides, and 1 in oxides. MnF₂'s is over 3 eV too narrow. The DFT code calculates the states, their responses and each U and V. Our own scripts take means, gaps and orbitals' shares from its outputs, and the middle of any V that it gives only as a range.", "caveats": ["U and V are calculated, but the orbitals on which they act were chosen here partly for giving gaps nearer to some measured ones, perhaps including this crystal's."]}, "notes": ["The DFT code calculated U and V by linear response in r²SCAN, without spin and with no atom moved, and repeated that until they were self-consistent."], "structure": {"cell": {"a": 14.928, "b": 12.868, "c": 9.944, "beta": 100.68}, "sites": [["K", "4a", 0, 0.0687, 0], ["K", "4a", 0.1174, 0.4192, 0.7527], ["K", "4a", 0.2453, 0.0758, 0.6643], ["Nb", "4a", 0.1996, 0.2265, 0.2715], ["Nb", "4a", 0.3851, 0.2927, 0.0865], ["As", "4a", 0.4619, 0.1501, 0.8164], ["Se", "4a", 0.0391, 0.1704, 0.6717], ["Se", "4a", 0.0881, 0.3115, 0.0707], ["Se", "4a", 0.1184, 0.3494, 0.4265], ["Se", "4a", 0.127, 0.0751, 0.3305], ["Se", "4a", 0.2031, 0.2017, 0.0107], ["Se", "4a", 0.2995, 0.4658, 0.0251], ["Se", "4a", 0.3088, 0.4064, 0.2503], ["Se", "4a", 0.3334, 0.2465, 0.4824], ["Se", "4a", 0.3695, 0.1548, 0.293], ["Se", "4a", 0.393, 0.3168, 0.8251], ["Se", "4a", 0.3957, 0.0916, 0.0096]], "relaxed_in": "r²SCAN+rVV10", "starting_structure": "a measured one from the Crystallography Open Database"}, "values": {"mean_U_by_linear_response_in_r²SCAN_in_eV": 3.52, "mean_V_to_the_ligands_by_linear_response_in_r²SCAN_in_eV": 0.41, "band_gap_by_r²SCAN+U+V_in_eV": 1.55, "band_gap_by_r²SCAN+U_with_its_own_U_and_no_V_in_eV": 1.47, "largest_moment_of_an_atom_by_r²SCAN+U+V_in_μB": 0}, "notes_on_the_results": {"notes": ["U: Nb1 3.49 and Nb2 3.54 eV. V: Nb–Se 0.62 eV at 2.35 Å and 0.29 eV at 2.93 Å, with 0.27 to 0.58 eV at lengths between.", "Raising the d levels of one Nb atom drives electrons out of its shell at 0.755 per eV with the potential held, and at 0.212 once the other electrons have responded, on average over the Nb atoms. U is roughly the difference of those two rates' reciprocals.", "Occupations of the natural d orbitals, out of 1: Nb1, 3.45 electrons, 0.42, 0.39, 0.37, 0.28, 0.26 of each spin; Nb2, 3.42 electrons, 0.42, 0.40, 0.34, 0.29, 0.26 of each spin.", "Band gap: U and V give 1.55 eV, the same U alone gives 1.47 eV, and plain r²SCAN gives 1.43 eV.", "Within 0.3 eV of the k-mesh's band edges, the valence band is 90% Se p and 3% Nb d, and the conduction band 57% Se p, 16% As p and 14% Nb d. Here d is counted on the 2+ ions' orbitals."]}, "run_times": {"this_calculation": ["r²SCAN+U+V self-consistent Hubbard parameters by DFPT with ground states and bands (34 atoms, 2 k-points, 2-point q-mesh): 31 min on 60 vCPUs (AMD EPYC)."]}}